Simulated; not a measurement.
{"formula": "Na2BaNpCl8", "space_group": "P2/m", "property": "orbital make-up of the electronic states", "method": {"name": "r²SCAN+U (U = 1 eV on Np), with Löwdin's projections of the states", "program": "dft", "known_error": "We haven't tested it with a U on an f shell, and without a U another choice of orbitals often changes a share by 10 to 60% of itself, and typically moves a centre by 0.1 eV, or by 0.3 for an early metal's d and 0.7 for a metal's p."}, "notes": ["The DFT code projects the states on free atoms' orbitals, made orthogonal by Löwdin's method, and our own script averages over energy, so counts and shares are approximate.", "A shell's centre is the mean energy of the middle 80% of its filled states, over all its element's atoms, and its marks are the means around their 10% and 90% points. Its count includes its share of the bonds, so a formally empty shell has one too.", "Energies are from the valence-band top, and states are counted down to −12 eV, or −17 for Ba 5p, Np 6d and Cl 3p. A shell may have gaps between its marks, so its centre is a mean and needn't be a level. Weight in a distant band can pull a mark far out, and the centre too.", "The U lowers the filled states of the shell that it acts on and raises the empty ones, so these figures depend on its size.", "In reality the 5f states of Np are much changed by spin–orbit coupling and by correlation, which are left out, so their figures are only a rough guide.", "The shares of the highest filled and the lowest empty state are means over any states that are degenerate with them. Those within 0.3 eV can differ, since a flatter band nearby can outweigh that state.", "The rest of the states lies in shells that aren't named, such as most elements' outer s, or in no orbital, as between the atoms. Most metals' empty p shells aren't projected on, so their neighbours' counts and shares take in part of that weight.", "The empty d shell of Ba is projected on for the shares, and not for the counts.", "The d shells of Ba and Np are wide enough to take in part of the neighbours' states, so their weight in the filled states can be too high.", "These states are calculated without spin–orbit coupling, which would split Ba 5p.", "The remaining notes are on the crystal's structure and ground state.", "The ground state's moments on neptunium are the spins alone, without the orbital moments that spin–orbit coupling brings. The real moments on neptunium, and their order, may be quite different, or they may vanish.", "r²SCAN+U can choose the wrong magnetic order, or give one to a crystal that really has none."], "caution": "The crystal's structure or ground state is in some doubt; see the notes after the results.", "structure": {"cell": {"a": 6.419, "b": 8.959, "c": 6.491, "beta": 89.82}, "sites": [["Na", "2i", 0, 0.2368, 0], ["Ba", "1g", 0.5, 0, 0.5], ["Np", "1h", 0.5, 0.5, 0.5], ["Cl", "2m", 0.135, 0, 0.7734], ["Cl", "2n", 0.1818, 0.5, 0.75], ["Cl", "4o", 0.3363, 0.2872, 0.2727]], "relaxed_in": "r²SCAN+U (U = 1 eV on Np)", "starting_structure": "a calculated one from the Alexandria database"}, "values": {"filled_shells": {"Ba 5p": {"electrons_per_atom": 6.0, "centre_eV": -11.09, "lower_mark_eV": -11.7, "upper_mark_eV": -10.8}, "Np 6d": {"electrons_per_atom": 2.1, "centre_eV": null, "lower_mark_eV": null, "upper_mark_eV": -2.4}, "Np 5f": {"electrons_per_atom": 3.8, "centre_eV": -1.48, "lower_mark_eV": -2.4, "upper_mark_eV": -0.7}, "Cl 3p": {"electrons_per_atom": 5.5, "centre_eV": -1.85, "lower_mark_eV": -3.1, "upper_mark_eV": -0.7}}, "shares_within_0.3_eV_of_the_valence_band_top_percent": {"Cl 3p": 96, "Ba 5d": 1, "the rest": 2}, "shares_within_0.3_eV_of_the_conduction_band_bottom_percent": {"Np 5f": 85, "Cl 3p": 13, "the rest": 2}, "shares_of_the_highest_filled_state_percent": {"Cl 3p": 97, "the rest": 3}, "shares_of_the_lowest_empty_state_percent": {"Np 5f": 86, "Cl 3p": 12, "the rest": 2}, "other_spins_edge_below_the_valence_band_top_eV": 0.0, "other_spins_edge_above_the_conduction_band_bottom_eV": 0.7, "top_and_bottom_have_opposite_spins": false}, "ground_state": {"method": "r²SCAN+U", "program": "dft", "energy_above_hull_meV_per_atom": 69, "magnetic_order": "ferromagnetic", "kind_of_order_is_decided_in_this_method": false}, "notes_on_the_results": {"notes": ["Part of Np 6d lies far down, among the s bands, which pull its lower mark down to −14.6 eV, and can pull its centre too, which comes out at −5.05 eV, so neither is given as a value.", "The highest energy at which Ba 5p holds most of the states is −10.73 eV, and the next band begins 7.05 eV above that.", "The remaining notes are on the crystal's structure and ground state.", "The magnetic order is undecided, since the lowest states are too close to rank with confidence.", "The electrons with a U may settle in several states, and this is the lowest that a search found in this cell."]}, "run_times": {"this_property": ["r²SCAN+U single point with density of states, 2 runs (12 atoms, 48 k-points, 567-point k-mesh for the density of states, spin-polarised): 60 to 91 s each on 16 vCPUs (Intel Xeon).", "Of these, the runs added for the analysis of the shells (methods run: r²SCAN+U) used 24 vCPU-minutes.", "Of these, the runs added for the analysis of the band edges (methods run: r²SCAN+U) used 16 vCPU-minutes.", "A calculation may also rest on runs that weren't added for it."]}}